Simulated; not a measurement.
{"property": "XPS core-level shifts at a defect", "host": "bixbyite Y₂O₃", "formula": "Y2O3", "space_group": "Ia-3", "defect": "an interstitial O", "symbol": "O_i(0)", "charge": 0, "series": ["Core-level shifts of the host's atoms around native defects in bixbyite Y₂O₃"], "method": "Every value is calculated by DFT, and not measured, in the plane-wave PAW program VASP 6.6.1. The cell has 160 sites, on a lattice from r²SCAN in our DFT code, with one mean-value k-point, a cutoff of 410 eV and the PAW files O and Y_sv. The start is the lowest state of this charge in an earlier search of many sites, shapes and spins, in r²SCAN and HSE06. Its relaxation is in the meta-GGA r²SCAN, as a closed shell. That state's bonds, charges and core levels are used to choose at most three atoms, within 5.5 Å of the defect. On that structure, r²SCAN, the screened hybrid HSE06 and the GGA PBEsol give each one's binding energy as the difference of two total energies (ΔSCF), without and with a whole core hole. Its electron leaves the cell, the valence electrons relax, and the atoms and the other core electrons are held. The hole has no spin, and there is no spin–orbit coupling. Such an energy holds a constant of the PAW file, so only its shift is given, from a reference in the same supercell. Our own code aligns each cell with the perfect one by its far atoms' core levels, and takes out the potential of a charged defect's images, as Kumagai and Oba's point charges (Phys. Rev. B 89, 195205) in the crystal's calculated static permittivity. Bader charges are from critic2, with the smooth valence density summed in the whole density's basins, so they can differ from all-electron ones. The warm-ups start from neutral atoms' density, which in a charged cell draws a harmless warning from VASP's mixer (BRMIX).", "definitions": "A positive shift is to a higher binding energy. It's that between two peaks of one sample, with one Fermi level, in the limit of few defects. A defect that moves the Fermi level also moves all the peaks together, which isn't counted. A charged defect's own potential is counted, with no screening by free carriers or by a nearby defect of the other sign. The initial-state part is from the Kohn–Sham core level in the ground state, and the screening part is the rest, which is negative where the electrons screen the hole better than at the reference. The final state is the one that an SCF with a closed shell reached, and there are no satellites, widths or intensities. Few atoms lie beside a dilute defect, so a shift doesn't show that its peak could be seen. A small v is a vacancy.", "lab_check": "This method missed its lab check, whose mark was a mean miss of 25%. On 36 shifts of a host's atom with one or two known bonds changed, r²SCAN's mean miss was 0.63 eV, or 56% of the measured shifts' mean size (59% in HSE06 and 52% in PBEsol). Of the 34 that were measured at 0.3 eV or more, it gave 33 the right sign and 1 almost no shift, but it gave the smaller shift of Si–H in silicon the wrong sign. All are lines of O, C, Si, Ge or As, so no metal's line was checked, and none was measured at a lone defect in a bulk crystal. They are of the same bond at a surface, at an interface or in a film, where its strain, screening and charge differ. Our shift was too large in 13 of the 14 where our defect was charged (mostly O–H), and too small in 15 of the 22 where it was neutral. On 6 shifts between two forms of a guest, mostly in heavily doped or implanted samples, r²SCAN's mean miss was 2.55 eV (89%), with every sign right. Most of that miss is from two shifts in SiO₂ between forms of opposite charge, which it made about 2.5 times too large.", "known_error": "In our tests in r²SCAN, a cell about twice as large moved 35 shifts at 16 charged defects by a mean 0.02 eV (1.5% of their mean size) and at most 0.08, and 12 shifts at 6 neutral ones by a mean 0.04 eV (6%) and at most 0.15, at a deep defect in silicon. A cutoff of 600 eV with harder PAW files for the light elements moved 20 shifts by a mean 0.01 eV (0.7%). Like atoms' core levels in the perfect cells differ by up to 0.04 eV, and mostly by under 0.01, so a shift of under 0.1 eV means little. Searching 61 defects again, with three times the random moves, found a lower state at 7 of their 183 stable charges (4%).", "lines": [{"line": "O 1s", "atom": "O1", "which": "part of the defect itself, on no site of O's own or sharing one", "neighbours_in_r²SCAN": "1 O at 1.48 Å and 3 Y at 2.21 to 2.43 Å", "Bader_charge_in_r²SCAN_e": -0.73, "against": "the line of O in the perfect crystal", "shift_eV": {"r²SCAN": 2.72, "HSE06": 2.89, "PBEsol": 2.6}, "agreement_between_methods": "The three methods agree on the sign. They span 0.29 eV, or 11% of their mean size.", "parts_in_r²SCAN_eV": {"initial_state": 2.44, "screening": 0.28}, "alignment_and_images_included_in_r²SCAN_eV": 0.03, "reference_sites_in_r²SCAN": [{"neighbours": "4 Y at 2.25 to 2.33 Å", "Bader_charge_e": -1.47}]}, {"line": "Y 3d", "atom": "Y5", "which": "the Y whose bonds the defect changes most, or one of several such, which is on or near a site of its own, 2.4 Å from the nearest part of the defect", "neighbours_in_r²SCAN": "7 O at 2.25 to 2.43 Å", "Bader_charge_in_r²SCAN_e": 2.21, "against": "the line of Y on the same kind of site in the perfect crystal", "shift_eV": {"r²SCAN": 0.19, "HSE06": 0.21, "PBEsol": 0.16}, "shift_from_the_mean_line_of_all_its_sites_eV": {"r²SCAN": 0.16, "HSE06": 0.18, "PBEsol": 0.13}, "agreement_between_methods": "The three methods agree on the sign. They span 0.05 eV, or 27% of their mean size.", "parts_in_r²SCAN_eV": {"initial_state": 0.21, "screening": -0.02}, "alignment_and_images_included_in_r²SCAN_eV": 0.03, "reference_sites_in_r²SCAN": [{"share": 0.25, "neighbours": "6 O at 2.28 Å", "Bader_charge_e": 2.21, "shift_from_the_mean_eV": 0.08}, {"is_this_atom's": true, "share": 0.75, "neighbours": "6 O at 2.25 to 2.33 Å", "Bader_charge_e": 2.2, "shift_from_the_mean_eV": -0.03}]}, {"line": "Y 3d", "atom": "Y3", "which": "of the Y at and around the defect, the one with the largest negative initial-state shift, which is on or near a site of its own, 2.2 Å from the nearest part of the defect", "neighbours_in_r²SCAN": "7 O at 2.21 to 2.36 Å", "Bader_charge_in_r²SCAN_e": 2.19, "against": "the line of Y on the same kind of site in the perfect crystal", "shift_eV": {"r²SCAN": -0.2, "HSE06": -0.2, "PBEsol": -0.21}, "shift_from_the_mean_line_of_all_its_sites_eV": {"r²SCAN": -0.22, "HSE06": -0.23, "PBEsol": -0.23}, "agreement_between_methods": "The three methods agree on the sign. They span 0.01 eV, or 5% of their mean size.", "parts_in_r²SCAN_eV": {"initial_state": -0.2, "screening": 0.0}, "alignment_and_images_included_in_r²SCAN_eV": 0.03, "reference_sites_in_r²SCAN": [{"share": 0.25, "neighbours": "6 O at 2.28 Å", "Bader_charge_e": 2.21, "shift_from_the_mean_eV": 0.08}, {"is_this_atom's": true, "share": 0.75, "neighbours": "6 O at 2.25 to 2.33 Å", "Bader_charge_e": 2.2, "shift_from_the_mean_eV": -0.03}]}], "structure_in_r²SCAN": {"shape": "One O lies between the sites, with 1 O at 1.48 Å and 3 Y at 2.21 to 2.43 Å.", "largest_force_eV_per_Å": 0.03, "triplet_above_the_closed_shell_at_this_structure_and_k_point_eV": 3.95, "nearest_and_most_shifted_atoms": {"columns": "atom, x, y and z (Å from the defect's middle), Bader charge (e), and initial-state shift (eV; O 1s and Y 3d) from its own site in the perfect crystal, or for one of the defect's own atoms from its reference", "rows": ["O1 0.000 0.000 0.000 -0.73 +2.44", "O2 -0.928 -0.265 1.124 -0.82 +2.42", "Y3 -1.713 1.367 -0.301 +2.19 -0.20", "Y4 1.136 -1.892 -0.243 +2.20 -0.02", "Y5 0.959 0.890 2.049 +2.21 +0.21", "O6 2.102 -0.302 -1.630 -1.44 -0.07", "O7 -0.037 2.155 -1.680 -1.45 -0.17", "O8 2.372 -0.750 1.299 -1.47 -0.02", "O9 -0.393 2.561 1.246 -1.46 -0.10", "O10 -2.816 -0.344 -1.278 -1.46 -0.03", "O11 -0.337 -2.836 -1.709 -1.46 +0.02", "O12 2.482 2.157 0.804 -1.46 -0.02", "O13 -0.040 -3.212 1.189 -1.47 +0.14", "Y14 -1.364 -1.880 2.573 +2.20 +0.04", "Y15 1.006 0.891 -3.202 +2.20 +0.06", "Y16 3.649 0.542 -0.226 +2.20 +0.02", "O17 2.556 -3.177 -1.325 -1.46 +0.15", "Y18 -1.294 3.574 -2.908 +2.19 -0.12"]}, "primitive_cell_Å": ["5.3045 5.3045 5.3045", "5.3045 -5.3045 -5.3045", "-5.3045 5.3045 -5.3045"], "supercell_matrix": [[-1, 1, 0], [0, -1, 1], [1, 2, 1]], "nearest_image_Å": 15}, "run_times": ["r²SCAN relaxation in VASP, with core levels and a triplet's single point (161 atoms): 2,526 s on 16 vCPUs (AMD EPYC).", "r²SCAN relaxation of the perfect cell in VASP, with core levels and Bader charges (160 atoms): 566 s on 16 vCPUs (AMD EPYC).", "r²SCAN single point in VASP, and its Bader charges in critic2, 2 runs (160 to 161 atoms): 628 to 779 s each on 16 vCPUs (AMD EPYC).", "r²SCAN single points without a core hole and with each, in VASP, from a semilocal warm-up, 3 runs (160 to 161 atoms): 897 to 3,636 s each on 16 vCPUs (AMD EPYC).", "HSE06 single point without a core hole, in VASP, from a semilocal warm-up, 2 runs (160 to 161 atoms): 2,809 to 3,844 s each on 16 vCPUs (AMD EPYC).", "HSE06 single point with a core hole, in VASP, from a semilocal warm-up, 6 runs (160 to 161 atoms): 2,246 to 4,363 s each on 16 vCPUs (AMD EPYC, Intel Xeon).", "PBEsol single points without a core hole and with each, in VASP, from a semilocal warm-up, 3 runs (160 to 161 atoms): 494 to 1,552 s each on 16 vCPUs (AMD EPYC).", "PBEsol single point without a core hole, in VASP, from a semilocal warm-up (160 atoms): 256 s on 16 vCPUs (AMD EPYC)."]}